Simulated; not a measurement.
{"series": "The residual resistivity of Al3Zr (D023) with Zr on sites of Al", "what_changes": "their number", "about": "These values are gathered from the members' own records, and the series may have further members that aren't given here. A pair of members is compared in the methods that have both. The methods disagree on it if two put it in opposite orders, each by more than any stated margin, and it's otherwise too close to tell if one is within that margin. Signs are counted likewise. A percentage is null where the mean size is within the margin. Agreement between methods doesn't show that they're right.", "quantities": [{"quantity": "the residual resistivity, in µΩ·cm", "methods_and_checks": ["The Kubo–Greenwood formula on plane-wave DFT in VASP, with our own extrapolation from an added scattering rate η to none, in three random supercells of about 200 sites, with their atoms at rest after relaxations by a learned potential and then PBEsol. The cells' scatter leaves a value unsure by several per cent or more, in all the methods alike, so close members' order is unsure. We didn't calculate whether a crystal would hold so much disorder. We compared about 680 of our results with about 3 defects for each 100 sites, in PBEsol, with the dilute limit by another method and program, which they needn't match exactly. In hosts with ample carriers, about 530 defects with no spin gave a median of 0.99 times that limit, with four fifths between 0.78 and 1.22 times, and all between 0.3 and 2.5. Another 70 weak scatterers, whose limit is under 5 µΩ·cm, gave 0.8 to 2.3 times, and 34 that were run with spin 0.2 to 1.9. In semimetals and other hosts with few carriers, 46 gave 0.1 to 3.3 times. That leaves out the cases that we call unresolved and ten whose guests lay in another place, and no larger amount was compared. The functionals share these errors, so their spread is no bound on them. This method narrowly passed its lab check on crystals. r²SCAN (or PBEsol, for three with moments) was off by a factor of 1.32 on average, where our limit for passing is 1.35, against the measured residual resistivities of 21 crystals with 2 to 26% of vacancies or solutes. It gave 0.6 to 1.3 times the measured value, but 3.5 times for one nitride whose perfect crystal is unstable. It put in the right order all ten pairs that differ only in amount, and whose measured values differ by over 20%. None had interstitials or exchanged atoms, and none was of NiAl, TiN, Ru, Mo, Rh or Ir."], "members": [{"member": "2.9 for each 100 of all its sites, which is 4% of its Al sites", "r²SCAN": 96.5, "PBEsol": 98.2, "LDA": 98.9}, {"member": "5.8 for each 100 of all its sites, which is 8% of its Al sites", "r²SCAN": 147.0, "PBEsol": 147.0, "LDA": 147.0}, {"member": "12.0 for each 100 of all its sites, which is 16% of its Al sites", "r²SCAN": 166.0, "PBEsol": 160.0, "LDA": 160.0}], "agreement": {"margin": 2.0, "all methods": {"on_each_member's_sign": {"agree": 3, "disagree": 0}, "on_each_pair's_order": {"agree": 3, "disagree": 0}}, "PBEsol against r²SCAN": {"on_each_member's_sign": {"agree": 3, "disagree": 0}, "on_each_pair's_order": {"agree": 3, "disagree": 0}, "mean_difference": -1.43, "mean_absolute_difference_as_percent_of_the_mean_size": 1.9, "mean_absolute_difference_in_changes_between_members_as_percent_of_their_mean_size": 11.1}, "LDA against r²SCAN": {"on_each_member's_sign": {"agree": 3, "disagree": 0}, "on_each_pair's_order": {"agree": 3, "disagree": 0}, "mean_difference": -1.2, "mean_absolute_difference_as_percent_of_the_mean_size": 2.1, "mean_absolute_difference_in_changes_between_members_as_percent_of_their_mean_size": 12.1}}}]}